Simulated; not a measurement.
{"formula": "Ti2FePdSb2", "space_group": "I-42d", "property": "electric field gradients and quadrupole couplings", "method": {"name": "r²SCAN", "program": "dft", "known_error": "In our tests on 74 crystals, none a known magnet or with a U, 83 quadrupole couplings lay typically 10% from the measured ones, but small ones can be far off, and in four salts with nearly degenerate d orbitals Fe's Mössbauer splittings were mostly 1.6 to 3 times too large."}, "notes": ["The gradients are for atoms at rest. Vzz is the tensor's principal value of largest size. A coupling is the size of eQVzz/h, for the isotope's tabulated quadrupole moment Q (Stone, IAEA, INDC(NDS)-0833, 2021).", "Spin–orbit coupling is left out, which can move the gradients at and beside Sb. In our tests it moved some heavy elements' by next to nothing, and Bi's in Bi₂Se₃ by over half.", "The gradients are those of the magnetic state, whose order, uneven filling of the orbitals or slight distortion can give a site a gradient or an asymmetry that the structure's symmetry forbids. Where it makes a site's atoms differ, the largest is given. An NQR line leaves out the hyperfine field of that order, which would split it.", "The remaining notes are on the crystal's structure and ground state.", "r²SCAN's large moments can open a gap in a chalcogenide or pnictide of Fe, Co or Ni that is really a metal, as FeSe is, though a real gap may also be over twice as wide.", "r²SCAN can choose the wrong magnetic order, or give one to a crystal that really has none."], "caution": "Some of these results are doubtful; see the notes after them.", "values": {"sites": {"Ti": {"Vzz_1e21_V_per_m2": -1.74, "asymmetry": 0.82, "isotope": "49Ti", "quadrupole_coupling_size_MHz": 10.4, "highest_NQR_line_MHz": 2.06}, "Fe": {"Vzz_1e21_V_per_m2": 0.5, "asymmetry": 0.0}, "Pd": {"Vzz_1e21_V_per_m2": null}, "Sb": {"Vzz_1e21_V_per_m2": -4.29, "asymmetry": 0.91, "Vzz_axis": "at 34° to its shortest bond (to Fe)", "isotope": "121Sb", "quadrupole_coupling_size_MHz": 56.4, "highest_NQR_line_MHz": 15.1}}}, "structure": {"cell": {"a": 6.061, "c": 11.979}, "sites": [["Ti", "8d", 0.2342, 0.25, 0.125], ["Fe", "4a", 0, 0, 0], ["Pd", "4b", 0, 0, 0.5], ["Sb", "8d", 0.7635, 0.25, 0.125]], "relaxed_in": "r²SCAN", "starting_structure": "a calculated one from the Open Quantum Materials Database"}, "ground_state": {"method": "r²SCAN", "program": "dft", "energy_above_hull_meV_per_atom": 0, "magnetic_order": "ferrimagnetic"}, "notes_on_the_results": {"notes": ["In 10²¹ V/m², Vzz comes out as −0.51 (asymmetry 0.00) at Pd. That isn't given as a value, since it's what is left of large parts that cancel, on which our codes have disagreed.", "By Löwdin's projections, Sb's p orbital along the axis of Vzz holds 1.29 electrons, and the two across it 1.28 each on average. These counts move charge from anions to cations, so they compare only between sites with like neighbours, and to about 0.03 electron. In our tests an imbalance of under 0.2 electron followed the gradient poorly.", "Where the asymmetry is near 1, Vzz's sign and axis say little."]}, "run_times": {"this_property": ["r²SCAN single point with electric field gradients (12 atoms, 6×6×6 k-mesh, spin-polarised): 61 s on 4 vCPUs (AMD EPYC).", "r²SCAN single point (12 atoms, 6×6×6 k-mesh, spin-polarised): 81 s on 4 vCPUs (AMD EPYC).", "Together these used 9.5 vCPU-minutes."]}}